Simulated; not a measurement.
{"formula": "K2H7P3O9", "space_group": "P-1", "property": "surface energy and band edges", "of": {"face": "(0 0 1)", "termination": "KO2, with K at 0.45 Å beneath it as cut"}, "method": {"name": "r²SCAN on a slab, with HSE06 for the band edges that are marked so", "program": "dft", "known_error": "In our tests on ten faces, ionisation energies were on average 0.4 eV off in HSE06 and 0.8 in r²SCAN, and up to 1.1 and 1.7 too low (MgO), and seven faces' affinities 0.3 and 0.4 eV off on average, and up to 0.9 and 1.2; the surface energy is untested."}, "notes": ["The band edges are the crystal's own, and leave out the face's states in the gap.", "The cut breaks 15.5 K–O (2.73 to 2.93 Å) bonds per nm², for the two new faces together.", "The slab is bare and stoichiometric. A learned potential (PET-OMat) chose its cut and starting positions, from which r²SCAN relaxed it, with its middle held. A reconstruction may have been missed.", "The remaining notes are on the crystal's structure and ground state.", "The gap in r²SCAN is typically 20 to 30% too narrow, by our tests."], "caution": "Some of these results are doubtful; see the notes after them.", "structure": {"cell": {"a": 7.601, "b": 8.504, "c": 8.984, "alpha": 78.63, "beta": 67.39, "gamma": 87.57}, "sites": [["K", "2i", 0.0871, 0.0784, 0.152], ["K", "2i", 0.1842, 0.5972, 0.0971], ["H", "2i", 0.1549, 0.5885, 0.5035], ["H", "2i", 0.202, 0.2554, 0.6355], ["H", "2i", 0.2497, 0.9146, 0.4222], ["H", "2i", 0.3531, 0.2949, 0.2503], ["H", "2i", 0.4243, 0.5186, 0.6628], ["H", "2i", 0.4293, 0.9147, 0.6239], ["H", "2i", 0.4485, 0.8228, 0.2101], ["P", "2i", 0.0337, 0.7189, 0.5158], ["P", "2i", 0.3558, 0.3658, 0.7555], ["P", "2i", 0.4398, 0.8955, 0.7785], ["O", "2i", 0.0035, 0.2406, 0.6408], ["O", "2i", 0.1338, 0.3213, 0.3228], ["O", "2i", 0.1521, 0.8601, 0.5299], ["O", "2i", 0.178, 0.3747, 0.9013], ["O", "2i", 0.2465, 0.9078, 0.9072], ["O", "2i", 0.3362, 0.264, 0.6354], ["O", "2i", 0.401, 0.9895, 0.2388], ["O", "2i", 0.4711, 0.7038, 0.2026], ["O", "2i", 0.4933, 0.2825, 0.1878]], "relaxed_in": "r²SCAN", "starting_structure": "a measured one from the Crystallography Open Database", "slab": {"atoms": 126, "thickness_A": 24.4, "surface_cell": {"a": 7.6, "b": 8.5, "gamma": 87.6}}}, "values": {"surface_energy_J_per_m2": 0.27, "ionisation_energy_eV": 7.37, "electron_affinity_eV": 0.09, "ionisation_energy_hse06_eV": 8.15, "electron_affinity_hse06_eV": -0.19, "filled_surface_states_above_valence_top_eV": 0.46, "tensile_surface_stress_averaged_over_directions_N_per_m": 0.3, "outer_atoms_move_out_from_slab_middle_A": {"K": -0.07, "O": {"least": -0.15, "greatest": 0.36}}}, "ground_state": {"method": "r²SCAN", "program": "dft", "energy_above_hull_meV_per_atom": 18, "magnetic_order": "none"}, "notes_on_the_results": {"notes": ["Relaxing moves H atoms by up to 1.6 Å, so the values are of a face that has rearranged, and may no longer end as it was cut.", "The gap is wider than any in our tests, so the band edges may be off by more than in those."]}, "run_times": {"this_property": ["The learned potential PET-OMat, first guess at the structure, which DFT may not use (42 atoms): 18 s on 4 vCPUs (AMD EPYC).", "The learned potential PET-OMat, screening and relaxations of candidate slabs, 4 runs: from 4.0 min (at most 128 atoms, 1 face) to 32 min (at most 128 atoms, 13 faces) on 16 vCPUs (AMD EPYC), summing to 55 min.", "r²SCAN relaxation in a fixed cell, 8 runs (cell with vacuum): from 33 s (84 atoms, 6 k-points, 7 steps) to 77 s (126 atoms, 4 k-points, 9 steps) on 16 vCPUs, summing to 7.5 min.", "r²SCAN single point, 15 runs: from 8 s (42 atoms, 3×3×3 k-mesh) to 43 s (126 atoms, 9 k-points, cell with vacuum) on 16 vCPUs, summing to 5.8 min.", "r²SCAN single point with band energies, 6 runs: from 6 s (42 atoms, 12 k-points, bands at 1 k-point) to 96 s (126 atoms, 9 k-points, bands at 20 k-points, cell with vacuum) on 16 vCPUs, summing to 6.0 min.", "HSE06 single point with band energies (42 atoms, 12 k-points, bands at 4 k-points): 27 s on 16 vCPUs (Intel Xeon).", "HSE06 single point, 4 runs (84 atoms, 4 k-points, cell with vacuum): 62 to 97 s each on 16 vCPUs, summing to 5.0 min.", "Together these used 21 vCPU-hours.", "These runs were for 4 cuts of its faces together."]}}